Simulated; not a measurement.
{"formula": "Mg3FeSi2O8", "space_group": "P2_1/c", "property": "magnetic ground state among collinear orders", "method": {"name": "r²SCAN+U (U = 2.5 eV on Fe)", "program": "dft", "known_error": "On oxides and halides with a U in our tests, it told rightly whether a magnet has a net moment or is an antiferromagnet in 158 of 184, missed measured ordered moments by 0.3 μB on average, and gave an order to 10 of 11 that really have none. Its competing phases and elements may have used any of our builds. Put on one zero, their energies agreed within 0.13 meV per atom in nine of ten, but about one magnetic run in fifty ended in another state."}, "notes": ["The moments are spins alone, and a site's is that within a sphere whose radius is about 0.4 of its atom's shortest bond.", "A label such as O1 counts that element's sites, in the structure's order.", "In our tests on oxides, the gap in r²SCAN with a U missed measured ones by 0.5 eV on average, and was about as often too wide as too narrow."], "caution": "Some of these results are doubtful; see the notes after them.", "values": {"magnetic_order": "ferromagnetic", "kind_of_order_is_decided_in_this_method": false, "net_moment_μB_per_formula_unit": 4.0, "magnetisation_T": 0.32, "site_moments_μB": {"Fe": 3.48, "O1": 0.03, "O4": 0.03}, "list_of_orders": [{"order": "spins opposed in all of the Fe–Fe pairs at 4.79 Å, all at 5.99 Å and all at 6.39 Å", "energy_meV_per_magnetic_atom": -0.7}, {"order": "spins opposed in all of the Fe–Fe pairs at 4.79 Å, all at 5.99 Å and half at 6.39 Å", "energy_meV_per_magnetic_atom": -0.7}, {"order": "spins opposed in all of the Fe–Fe pairs at 4.79 Å, all at 5.99 Å and none at 6.39 Å", "energy_meV_per_magnetic_atom": -0.7}, {"order": "spins opposed in none of the Fe–Fe pairs at 4.79 Å, all at 5.99 Å and half at 6.39 Å", "energy_meV_per_magnetic_atom": -0.4}, {"order": "parallel spins", "energy_meV_per_magnetic_atom": 0}]}, "structure": {"cell": {"a": 4.791, "b": 10.253, "c": 7.624, "beta": 128.26}, "sites": [["Mg", "2a", 0, 0, 0], ["Mg", "4e", 0.2567, 0.2226, 0.7489], ["Fe", "2d", 0.5, 0, 0.5], ["Si", "4e", 0.182, 0.5962, 0.2536], ["O", "4e", 0.0409, 0.0515, 0.7522], ["O", "4e", 0.1747, 0.1682, 0.4608], ["O", "4e", 0.248, 0.6626, 0.4718], ["O", "4e", 0.479, 0.0947, 0.2462]], "relaxed_in": "r²SCAN+U (U = 2.5 eV on Fe)", "starting_structure": "a calculated one from the Materials Project"}, "ground_state": {"method": "r²SCAN+U", "program": "dft", "energy_above_hull_meV_per_atom": 2}, "notes_on_the_results": {"notes": ["By their coarse meshes of k-points, the list's energies can be several meV off.", "The lowest orders that were compared lie within 1 meV per magnetic atom of each other, so in this method the crystal would order only below about 10 K, if at all, unless other pairs of spins couple more strongly.", "The magnetic order is undecided, since the lowest states are too close to rank with confidence. One of them has opposed spins and no net moment, and the values are for another.", "No state is clearly lower than this one, of those found from nine collinear starts. The list's distances and energies, per Fe, are from rougher runs with fewer k-points, on the structure relaxed from parallel spins. With the full k-points, and relaxed only where that promised a gain, the best other state lies 0.7 meV per Fe lower. That is so slight that parallel spins are shown by convention. The gap depends on the order: in r²SCAN+U and on the same k-points, another state, with opposed spins and no net moment, has a gap that is 0.08 eV wider. The list leaves out further states, from −0.3 up.", "The electrons with a U may settle in several states, and this is the lowest that a search found in this cell."]}}